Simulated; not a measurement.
{"formula": "GaTa4Se8", "space_group": "F-43m", "property": "vacancy", "of": {"defect": "Ga vacancy", "charge": 0}, "method": {"name": "r²SCAN supercell, relaxed in a fixed cell", "program": "dft", "known_error": "In 25 pure metals the vacancy's energy was 0.3 eV from the measured one on average and up to 1.1 eV off; no alloy or metallic compound was checked, and of magnetic compounds only two oxides, whose O vacancies were 0.3 and 0.9 eV too high."}, "notes": ["It is in a supercell of 52 atoms that repeats every 10.4 Å.", "In the compound the chemical potential of Ga is at most its element's, and wherever it is lower, the vacancy costs less by as much.", "The values leave out spin–orbit coupling."], "caution": "Some of these results are doubtful; see the notes after them.", "values": {"formation_energy_with_its_atom_put_in_its_element_eV": 0.78, "the_same_with_no_atom_moved_eV": 1.12, "element_as": "α-Ga (space group Cmce)", "change_of_net_moment_muB": 0.0}, "structure": {"cell": {"a": 10.442}, "sites": [["Ga", "4a", 0, 0, 0], ["Ta", "16e", 0.3979, 0.3979, 0.3979], ["Se", "16e", 0.1348, 0.1348, 0.1348], ["Se", "16e", 0.6352, 0.6352, 0.6352]], "relaxed_in": "r²SCAN", "starting_structure": "a measured one from the Crystallography Open Database"}, "ground_state": {"method": "r²SCAN", "program": "dft", "energy_above_hull_meV_per_atom": 2, "magnetic_order": "none"}, "notes_on_the_results": {"notes": ["Another defect let the crystal relax to a form that is 6 meV per atom lower, so the crystal may be unstable, though in a metal so small a gain may come from the sampling of k-points.", "Relaxing moves the nearest atoms: 4 Se by 0.08 Å outwards.", "A learned potential (PET-OMat) gave DFT its first guess, and found no other low minimum by pushing the atoms around this vacancy.", "The remaining notes are on the crystal's structure and ground state.", "The ground state's Fermi level lies about 0.3 eV above a gap of about 0.4 eV, with 1 electron between them for every 13 atoms."]}, "run_times": {"this_property": ["The learned potential PET-OMat, relaxations of a supercell with a vacancy (51 atoms, 1 defect position): 20 s on 16 vCPUs (AMD EPYC).", "r²SCAN relaxation in a fixed cell, 2 runs (3×3×3 k-mesh): 31 s (52 atoms, 4 steps) and 33 s (51 atoms, 7 steps) on 16 vCPUs (Intel Xeon).", "r²SCAN single point, 4 runs (51 atoms): from 20 s (3×3×3 k-mesh) to 57 s (128 k-points) on 16 vCPUs (Intel Xeon), summing to 2.7 min.", "r²SCAN single point, 2 runs (13 atoms): 11 s (108 k-points) and 26 s (8×8×8 k-mesh) on 4 vCPUs (Intel Xeon).", "Together these used 68 vCPU-minutes.", "Its runs, timed or not, include those on the perfect crystal, but not any shared ones behind its element's energy."]}}